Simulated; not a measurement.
{"fragment": "Cu(P(CH3)3)(acac)", "formula": "CuPC8H16O2", "covered_by": "CH3*, 10 in the cell, or 5.5 a nm²", "abbreviations": {"acac": "acetylacetonate, C5H7O2"}, "face": "θ-CuAl₂(001)", "about": "Part of a network of reactions for the thermal atomic layer deposition of CuAl2 on itself. The slab was cut from the crystal at rev-vdW-DF2's lattice (a = 6.044, c = 4.870 Å), and is 7.1 Å thick, with its lowest 55% of atoms held and Al outermost. In rev-vdW-DF2 it had the lowest surface energy of 29 endings of 9 low-index faces that aren't polar, each in its smallest cell, at chemical potentials midway between those of the film's equilibria with its two neighbouring solids. In rev-vdW-DF2's tests of this slab with Cl, CO and an adatom, a finer k-mesh than the energies' moved an energy of adsorption by up to 0.07 eV (5.8%), a wider cell (where the site was the same) by 0.02 eV (1.8%), and more held layers by 0.10 eV (8.0%), where the percentages are of those energies' mean size. The film is taken to be this form of the crystal, though it may grow in another, or be amorphous.", "method": "Plane-wave PAW DFT in our DFT code. rev-vdW-DF2 made the structures and vibrations, from starts that learned potentials proposed, and r²SCAN+rVV10, optB88-vdW and RPBE are single points on those structures. optB88-vdW is close kin to rev-vdW-DF2, so their agreement shows little. RPBE has no dispersion, so it binds large fragments too weakly, to the slab and to each other. A star marks what is adsorbed. Energies are electronic, with no zero-point energy unless they say so. PET-MAD ran with D3 dispersion. The slab is Al80Cu30, with its lowest 60 atoms held, in a cell of 1.83 nm² by 25 Å, with a dipole correction. Its k-mesh is 2×2 shifted for structures and 3×3 for energies, which are extrapolated from a Gaussian smearing of 0.2 eV. Each energy had a search for lower electronic states. rev-vdW-DF2's also tested for a magnet, and the other methods have spin only where it found one. In a bond or a structure the slab's atoms are marked (s) and the layer's (l), and z is from the slab's highest atom under the layer alone. Atoms count as bonded within 1.22 times the sum of their covalent radii plus 0.1 Å, and hollows of different stacking aren't told apart. Wavenumbers are with the slab held still, so by the reduced mass the stretch of a bond to one of its atoms is too low, by up to about half where that atom is much the lighter. The layer is held still too, so the stretch of a heavy atom's bond to one of its light atoms can be several times too low. The layer's copies are spectators, and whatever the equation names is added to them. Every structure has that same count, which stay whole on the slab but are arranged anew, and its energy is taken against the layer alone, as its own search arranged it, which needn't be the lowest way. What is added can squeeze the spectators into the rest of a small cell, which can cost more than on a wide face at this coverage. Only a metal atom that is added, bare or in a complex, may bond to spectators, and not if one of its ligands is their like. Any other bond to one counts as another species, and so as another step. Whether such a layer would form, or last at a process's temperature, isn't tested here.", "the_layer_alone_in_rev-vdW-DF2": {"copies_by_their_bonds": {"C to 1 Al": 10}, "it_rebuilds_the_face": "It moves atoms of the slab by up to about 0.9 Å."}, "known_errors": ["Against 9 binding energies of H, O and small molecules on Ru, Rh and Ir, derived from measurements, the mean absolute error was 0.33 eV (29% of the mean size) in rev-vdW-DF2, 0.49 (43%) in r²SCAN+rVV10, 0.33 (29%) in optB88-vdW and 0.29 (25%) in RPBE. In rev-vdW-DF2, all of them were too strong. RPBE's error is mostly that of NH₃ and two alkanes, which it binds too weakly or not at all. In rev-vdW-DF2, 7 differences between them of over 0.2 eV (0.61 on average) were 25% off, and 100% had the right sign. So rev-vdW-DF2 missed our pass mark (0.2 eV and 25%, with differences under 50% off and 85% right in sign). Trends between faces are barely tested. No measured case had a halogen, a precursor or a large ligand, or was on Mo or a compound.", "In all 26 whole reactions that were checked against tabulated enthalpies (of metal halides, carbonyls and RuO₄), all four methods put the way from the gaseous precursor to the film too far uphill, by a mean 1.6 to 1.9 eV a molecule (47% to 57% of the mean size). Their spread doesn't show this error, and how it's shared among the steps is unknown.", "That check is of clean faces. Among spectators only two values were checked, water's binding among O on Ru and CO's barrier to burning among O on Rh (with 0.44 of a layer, against the measured 0.5), and the mean absolute error was 0.18 eV (20% of the mean size) in rev-vdW-DF2, 0.33 (37%) in r²SCAN+rVV10, 0.18 (21%) in optB88-vdW and 0.27 (30%) in RPBE. These are too few for a pass.", "A lower arrangement may exist. A fragment that is no step's reactant has seldom had such a start.", "Of 161 random states and tops on covered faces, a search twice as long from another seed found one lower by over 0.1 eV for 29 (18%), by 1.12 eV at most, and only a higher one for 25. It found one for 1 of the 2 that had none.", "In 14 random cases with no spin in the narrower cells, VASP's r²SCAN+rVV10 gave the saddles' heights over their two ends within 0.008 eV of this program's on average (1.0% of their mean size), and 0.04 eV at worst."], "search": "The learned potential PET-MAD relaxed 112 starts, and then 64 changes to the lowest. The starts brought the free molecule down onto the layer or into a hole in it, or took its poses from the clean face, so a lower form may lie behind a barrier. One more had DFT's state on the clean face, held while the spectators settled. Some were set aside, as it broke up (32 starts). Another learned potential relaxed the lowest again. DFT relaxed 5 of the proposed structures.", "reaction": "Cu(P(CH3)3)(acac)(g) → Cu(P(CH3)3)(acac)*", "its_energy_eV": {"covered": {"rev-vdW-DF2": -2.88, "r²SCAN+rVV10": -3.32, "optB88-vdW": -3.21, "RPBE": 0.39, "range": "3.71 eV, 151% of their mean size (0.44 eV without RPBE)", "signs": "differ, but only by RPBE's"}, "clean": {"rev-vdW-DF2": -3.72, "r²SCAN+rVV10": -3.98, "optB88-vdW": -3.98, "RPBE": -1.76}}, "rise_from_the_clean_face_eV": {"rev-vdW-DF2": 0.84, "r²SCAN+rVV10": 0.65, "optB88-vdW": 0.77, "RPBE": 2.15, "range": "1.50 eV, 136% of their mean size (0.19 eV without RPBE)", "signs": "agree"}, "entrance": "PET-MAD pressed the molecule through the layer onto the slab and lifted it off in several ways, and DFT relaxed only the highest point of the lowest one or two, with the height of its centre held and springs that keep its bonds from stretching far, which can raise it. A point whose layer then moved by over 0.8 Å is passed over, so the easiest way in may be lower. It lay 3.9 Å from the slab, and at -0.36 eV against the free molecule in rev-vdW-DF2. So no clear barrier over the gas was seen, but the potential may hide one further in. The layer moved by up to 0.6 Å in that relaxation, so a point further in may lie higher.", "in_rev-vdW-DF2": {"bonded": "Cu to 2 Al; O to 1 Al; C to 1 Al; O to 2 Al", "bonded_on_the_clean_face": "Cu to 3 Al; O to 1 Al; C to 1 Al; O to 2 Al", "bonds_to_the_slab_Å": {"Cu1–Al(s)": [2.42, 2.49], "O7–Al(s)": [1.84], "C10–Al(s)": [2.11], "O15–Al(s)": [1.85, 1.89]}, "own_bonds_Å": {"C2–C6": 1.49, "Cu1–O7": 2.15, "C6–O7": 1.37, "C6–C8": 1.34, "C8–C10": 1.47, "C10–C11": 1.52, "C10–O15": 1.52, "Cu1–P20": 2.26, "C16–P20": 1.84, "P20–C21": 1.82, "P20–C25": 1.84}, "bader_charge_e": -2.59, "bader_charges_e": {"Cu1": -0.39, "C2": 0.03, "C6": 0.49, "O7": -1.33, "C8": -0.04, "C10": -0.18, "C11": 0.01, "O15": -1.43, "C16": -0.52, "P20": 1.53, "C21": -0.56, "C25": -0.52}, "work_function_eV": {"the_layer_alone": 4.52, "with_it": 3.67}, "to_the_nearest_spectators_Å": ["H17–H(l) 2.09", "H12–H(l) 2.19", "H24–H(l) 2.21"], "structure_Å": "Cu1 0.00 0.00 1.51; C2 -1.87 -1.24 3.81; H3 -2.02 -0.21 3.46; H4 -2.67 -1.48 4.52; H5 -0.91 -1.29 4.34; C6 -1.89 -2.18 2.65; O7 -0.94 -1.92 1.69; C8 -2.80 -3.16 2.55; H9 -3.51 -3.25 3.37; C10 -3.00 -4.16 1.48; C11 -3.25 -5.50 2.14; H12 -4.08 -5.42 2.86; H13 -3.52 -6.30 1.42; H14 -2.35 -5.82 2.69; O15 -1.75 -4.30 0.63; C16 1.80 -0.17 4.50; H17 2.68 -0.58 3.97; H18 2.15 0.39 5.38; H19 1.18 -1.01 4.83; P20 0.85 0.94 3.38; C21 2.03 2.28 3.04; H22 2.53 2.62 3.96; H23 2.78 1.96 2.31; H24 1.48 3.13 2.61; C25 -0.29 1.77 4.56; H26 -0.94 2.48 4.02; H27 -0.93 1.03 5.06; H28 0.30 2.32 5.31; Al(s) -1.40 0.29 -0.54; Al(s) 1.19 -0.57 -0.53; Al(s) -0.99 -2.68 0.02; Al(s) -4.16 -3.52 -0.17; Al(s) -1.92 -5.60 -0.67; H(l) 3.40 -0.60 2.01; H(l) -6.14 -5.97 2.38; H(l) -0.54 4.00 2.42"}, "doubts": ["Some of these results are doubtful; see the notes after them."], "notes_on_the_results": {"doubts": ["Cu(P(CH3)3)(acac)*, with the layer, moves an atom of the slab by about 0.87 Å, so it doesn't simply lie on the face as that was cut.", "On PET-MAD 32 of 112 starts of Cu(P(CH3)3)(acac)* broke up, so it may split where it reaches the slab, as most of those starts put it in a ready hole in the layer. Its state is only the lowest that stayed whole."]}, "run_times": ["a search for a fragment's layers with the learned potential PET-MAD (210 atoms): 7,570 s on 16 vCPUs (AMD EPYC).", "anneals by molecular dynamics, and relaxations with a learned potential, and not DFT (150 atoms): 163 s on one shared H100.", "relaxations with a learned potential, and not DFT, 2 runs (150 to 178 atoms): 1 to 3 s each on one shared H100.", "rev-vdW-DF2 relaxation of a slab in our DFT code, 10 runs (150 to 178 atoms): 147 to 903 s each on 16 vCPUs (AMD EPYC, Intel Xeon).", "rev-vdW-DF2 single point on a slab in our DFT code, with a search for lower electronic states, 7 runs (150 to 178 atoms): 43 to 717 s each on 16 vCPUs (AMD EPYC, Intel Xeon).", "a search for a fragment's poses with the learned potential PET-MAD (138 atoms): 2,880 s on 16 vCPUs (AMD EPYC).", "a search for a fragment's poses among spectators with the learned potential PET-MAD (178 atoms): 5,472 s on 16 vCPUs (Intel Xeon).", "a search for spectators' places around a held fragment with the learned potential PET-MAD (178 atoms): 488 s on 16 vCPUs (AMD EPYC).", "r²SCAN+rVV10 single point on a slab in our DFT code, with a search for lower electronic states, 4 runs (150 to 178 atoms): 280 to 748 s each on 16 vCPUs (AMD EPYC, Intel Xeon).", "optB88-vdW single point on a slab in our DFT code, with a search for lower electronic states, 4 runs (150 to 178 atoms): 79 to 235 s each on 16 vCPUs (AMD EPYC, Intel Xeon).", "RPBE single point on a slab in our DFT code, with a search for lower electronic states, 4 runs (150 to 178 atoms): 83 to 300 s each on 16 vCPUs (AMD EPYC, Intel Xeon).", "rev-vdW-DF2 force constants of an adsorbate by finite differences in our DFT code, 5 runs (178 atoms): 619 to 1,561 s each on 16 vCPUs (AMD EPYC, Intel Xeon).", "rev-vdW-DF2 relaxation with a molecule's height held in our DFT code, with the learned potential PET-MAD choosing the steps, 2 runs (178 atoms): 510 to 807 s each on 16 vCPUs (AMD EPYC).", "a run of our DFT code that needed more memory (178 atoms): 321 s on 16 vCPUs (Intel Xeon).", "rev-vdW-DF2 single point on a slab in our DFT code, with a search for lower electronic states (178 atoms): 432 s on 32 vCPUs (AMD EPYC)."]}